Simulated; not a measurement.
{"series": "Knocking Zn, kicked with any ligands of its own, off bare amorphous InGaZnO₄, along the normal, after a modification (9 in the cell, or 7.7 per nm²)", "what_changes": "the modifier, and with it the site", "about": "These values are gathered from the members' own records, and the series may have further members that aren't given here. A pair of members is compared in the methods that have both. The methods disagree on it if two put it in opposite orders, each by more than any stated margin, and it's otherwise too close to tell if one is within that margin. Signs are counted likewise. A percentage is null where the mean size is within the margin. Agreement between methods doesn't show that they're right.", "quantities": [{"quantity": "the least kick that takes it off, in eV", "methods_and_checks": ["Molecular dynamics in r²SCAN in VASP, on few k-points, with each threshold found to within 3%. Where surfaces are compared, each has one site, chosen for its few bonds to the host, and beside a foreign atom if any is. It needn't be the easiest site. A group's atoms all get the same velocity, and the threshold for a recoil of just one of them could be quite different. A sample was searched again in other functionals. Three thresholds in r²SCAN were checked against electron-beam damage. A threshold's largest part is the energy to free an atom, which was checked by 24 elements' cohesive energies, without zero-point or spin–orbit terms. In r²SCAN those are a mean of 0.36 eV (6%) off, and the differences between elements 0.51 eV (25%), of which 94% have the right sign. The three thresholds meet the marks that were set beforehand, and those differences miss theirs, of 20%. Neither check has a surface of this sort, so it's unchecked."], "members": [{"member": "O replaced by 2 Cl: ZnCl₄Ga from atom 74, with 2 bonds to Cl", "note": "ZnCl₅Ga leaves. Its own record lists doubts.", "r²SCAN": 2.42}, {"member": "O replaced by 2 F: Zn from atom 74, with 5 bonds to F and O", "note": "ZnF₂ leaves. After a weaker kick it comes back while moving fast sideways, and might then bounce off. Its own record lists doubts.", "r²SCAN": 9.06}, {"member": "added HF: Zn(OH₂) from atom 70, with 4 bonds to F and O", "note": "ZnF₂ leaves. Its own record lists doubts.", "r²SCAN": 7.8}]}, {"quantity": "the frozen removal energy, in eV", "methods_and_checks": ["In VASP, on few k-points. The energy to take the kicked atoms far away with every atom frozen, theirs and the slab's, as single points on the r²SCAN structure. The slab and the free atoms are each neutral, and each the lowest that a few starting spins led to. The other methods start from r²SCAN's electronic states, and only rVV10 has long-range dispersion. Nothing relaxes, so it's more than a desorption energy. It can't be measured."], "members": [{"member": "O replaced by 2 Cl: ZnCl₄Ga from atom 74, with 2 bonds to Cl", "note": "Its own record lists doubts.", "r²SCAN": 4.67, "r²SCAN+rVV10": 5.08, "PBEsol": 4.45, "RPBE": 3.63, "HSE06": 4.75}, {"member": "O replaced by 2 F: Zn from atom 74, with 5 bonds to F and O", "note": "Its own record lists doubts.", "r²SCAN": 9.87, "r²SCAN+rVV10": 10.08, "PBEsol": 9.22, "RPBE": 7.67, "HSE06": 10.23}, {"member": "added HF: Zn(OH₂) from atom 70, with 4 bonds to F and O", "note": "Its own record lists doubts.", "r²SCAN": 10.57, "r²SCAN+rVV10": 10.9, "PBEsol": 9.79, "RPBE": 8.12, "HSE06": 10.96}], "agreement": {"margin": 0.1, "all methods": {"on_each_member's_sign": {"agree": 3, "disagree": 0}, "on_each_pair's_order": {"agree": 3, "disagree": 0}}, "r²SCAN+rVV10 against r²SCAN": {"on_each_member's_sign": {"agree": 3, "disagree": 0}, "on_each_pair's_order": {"agree": 3, "disagree": 0}, "mean_difference": 0.317, "mean_absolute_difference_as_percent_of_the_mean_size": 3.8, "mean_absolute_difference_in_changes_between_members_as_percent_of_their_mean_size": 3.4}, "PBEsol against r²SCAN": {"on_each_member's_sign": {"agree": 3, "disagree": 0}, "on_each_pair's_order": {"agree": 3, "disagree": 0}, "mean_difference": -0.55, "mean_absolute_difference_as_percent_of_the_mean_size": 6.6, "mean_absolute_difference_in_changes_between_members_as_percent_of_their_mean_size": 9.5}, "RPBE against r²SCAN": {"on_each_member's_sign": {"agree": 3, "disagree": 0}, "on_each_pair's_order": {"agree": 3, "disagree": 0}, "mean_difference": -1.9, "mean_absolute_difference_as_percent_of_the_mean_size": 22.7, "mean_absolute_difference_in_changes_between_members_as_percent_of_their_mean_size": 23.9}, "HSE06 against r²SCAN": {"on_each_member's_sign": {"agree": 3, "disagree": 0}, "on_each_pair's_order": {"agree": 3, "disagree": 0}, "mean_difference": 0.277, "mean_absolute_difference_as_percent_of_the_mean_size": 3.3, "mean_absolute_difference_in_changes_between_members_as_percent_of_their_mean_size": 5.3}}}]}